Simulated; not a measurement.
{"kind": "a ferroelectric domain wall's energy and its barrier to moving", "material": "GaN", "phase": "wurtzite (P6₃mc), whose non-polar parent has flat hexagonal layers. That phase is assumed, and needn't be the stable one, nor switch in practice", "condition": "a bulk crystal strained across its polar axis, by +3% in both directions, with c relaxed, as in a film", "wall": "180° wall on (21-30), an IDB* with a kink every 2½ cells, whose step moves those kinks", "method": "Plane-wave PAW DFT at 0 K, with no applied field and no zero-point energy, in our DFT code, whose builds are named with the runs below. The main method is r²SCAN+rVV10, on whose forces the structures were relaxed. The periodic cell has 108 sites and two walls, and is 29 Å long. Its first two vectors are the single domain's, and its third was free, under that domain's own stress, so that the energies are enthalpies. The two domains were joined at a plane and relaxed, from 3 starts. The learned potential PET-MAD then relaxed 15 shaken or shifted copies of one wall, and found no other low form that passed our tests. The step is a climbing elastic band of 7 images, on which one wall moves by 1.07 Å to its next like place, everywhere at once. PET-MAD relaxed 4 starting paths, and DFT 2 of them, with steps that the potential proposed. All that was done again in r²SCAN and PBEsol, each from its own relaxed crystal. The values in LDA and HSE06 are single points on the main method's structures, stretched to each one's own lattice, which tend to agree better than separate relaxations would. Our DFT code's energies are on a 4×3×1 k-mesh through Γ, where the relaxations had it shifted, at a cutoff of 540 eV (510 in HSE06). Its search for lower electronic states was on for each of those points, which were closed shells, without spin. A real wall moves far more easily, by small nuclei and with the help of heat.", "numerical_checks": "In a few early wurtzites and PbTiO₃, VASP's wall energies and barriers on the same structures lay within 3% of these. In 19 walls a search three times as wide changed no energy by over 0.1%, and lowered no barrier by over 3.4 mJ/m² (7%). In short cells of 17 wurtzites and PbTiO₃ the RPA's wall energies lay 3 to 14% over r²SCAN's, and its barriers within 9%. In AgI, CuI and CuBr its energies were 25 to 290% higher, and its barriers up to 41%. In nine fluorites its energies lay within 3%, but for the Pbca wall's, which were about 10 mJ/m² (35 to 71%) lower, and its barriers were up to 54% higher. In longer cells GaN's values moved by under 1%, and the energy and barrier of PbTiO₃'s 90° wall by 1.5 and 11%.", "series": ["The 180° wall on (21-30), an IDB* with a kink every 2½ cells, whose step moves those kinks, in bulk GaN that is strained across its polar axis, changing the biaxial strain"], "lab_check": "No measured barrier or binding energy was found, nor any directly measured wall energy, so those are unchecked. The main method met five of six marks on walls' structure and gap, which were set beforehand. At GaN's (10-10) wall one domain's Ga layers lie 7.5 pm along c from the other's N layers, against a measured 8 ± 1 (7% less), and the wall expands by 4.7 pm, against 0 ± 4, which is the miss (1.7% of the planes' spacing; Labat et al., doi:10.1021/acsnano.5b03857). That plane is lower than (11-20), as is seen. The gap there is unchanged within 0.4%, where luminescence suggests a fall of 0.55% (arXiv:1607.04036). That met its mark only barely, so small changes of a gap shouldn't be trusted. In GaN with 31% Sc, the steps between facing columns are 2% larger for the metals, and 15% smaller for N, than those imaged in a film that its authors modelled at that share (arXiv:2312.08645).", "wall_energy_mJ_per_m2": {"r²SCAN+rVV10": 323.2, "r²SCAN": 304.9, "PBEsol": 300.2, "LDA": 327.1, "HSE06": 295.1}, "barrier_to_one_step_mJ_per_m2": {"r²SCAN+rVV10": 168.2, "r²SCAN": 168.8, "PBEsol": 160.6, "LDA": 170.1, "HSE06": 169.2}, "agreement": "The methods agree on the sign of the wall's energy, and span 10% of the largest value. The methods agree on the sign of the barrier, and span 6% of the largest value.", "frame": "The wall lies in the xy plane, with the domain A above it and B below, and a step moves it upwards, so that B grows. From the non-polar parent, A's cations are shifted against its anions towards +x, and B's towards −x, and at a 90° wall both towards +z as well. A row is a line of atoms along x.", "in_r²SCAN+rVV10": {"single_domain": {"lattice_Å": {"a": 3.272, "c": 5.099}, "tensile_stress_GPa": {"a": 12.1, "c": 0.0}, "change_of_polarisation_as_the_wall_passes_by_Berry_phases_µC_per_cm2": 246.8}, "expansion_across_the_wall_pm": 6, "offset_of_A's_cation_lattice_from_B's_along_x_and_y_pm": [67, 0], "rows_across_the_wall": {"columns": "element, height above the wall (Å), shift along x (Å) from the middle of its three anions in the basal plane and the two along c", "rows": ["Ga -6.8 -0.593", "Ga -6.1 -0.593", "Ga -5.7 -0.593", "Ga -5.0 -0.592", "Ga -4.6 -0.595", "Ga -3.9 -0.594", "Ga -3.6 -0.596", "Ga -2.9 -0.592", "Ga -2.5 -0.595", "Ga -1.8 -0.591", "Ga -1.4 -0.471", "Ga -0.7 -0.469", "Ga -0.4 -0.470", "Ga 0.4 0.470", "Ga 0.7 0.469", "Ga 1.4 0.471", "Ga 1.8 0.591", "Ga 2.5 0.595", "Ga 2.9 0.592", "Ga 3.6 0.596", "Ga 3.9 0.594", "Ga 4.6 0.595", "Ga 5.0 0.592", "Ga 5.7 0.593", "Ga 6.1 0.593", "Ga 6.8 0.593", "Ga 7.1 0.593"]}, "bonds_and_charges": {"about": "An ion's neighbours are the counter-ions within 1.27 times the mean of its three shortest bonds.", "in_a_domain": {"Ga": {"ions_by_number_of_neighbours": {"4": 2}, "shortest_mean_longest_bond_Å": [1.957, 1.974, 1.98], "least_and_most_Bader_charge": [1.66, 1.66]}, "N": {"least_and_most_Bader_charge": [-1.66, -1.66]}}, "within_2.9_Å_of_the_wall": {"Ga": {"ions_by_number_of_neighbours": {"4": 12}, "shortest_mean_longest_bond_Å": [1.945, 1.971, 1.992], "least_and_most_Bader_charge": [1.65, 1.67]}, "N": {"least_and_most_Bader_charge": [-1.67, -1.65]}}, "the_same_at_the_top_of_the_step": {"Ga": {"ions_by_number_of_neighbours": {"4": 11}, "shortest_mean_longest_bond_Å": [1.928, 1.979, 2.426], "least_and_most_Bader_charge": [1.63, 1.67]}, "N": {"least_and_most_Bader_charge": [-1.69, -1.65]}}}, "step": {"wall's_area_in_the_cell_Å2": 44.1, "images'_energies_meV": [0, 244, 463, 388, 463, 312, 94, 5, 0], "share_of_the_step's_dipole_by_formal_charges": [0.0, 0.15, 0.33, 0.52, 0.67, 0.82, 0.92, 0.99, 1.0], "furthest_move": "Ga, by 0.64 Å", "order": "The cell's 2 moving rows go one after another.", "field_that_would_tilt_every_image_below_the_start_to_first_order_MV_per_cm": 22.0}}, "in_r²SCAN": {"lattice_Å": {"a": 3.279, "c": 5.111}, "tensile_stress_GPa": {"a": 12.0, "c": 0.0}, "change_of_polarisation_as_the_wall_passes_by_Berry_phases_µC_per_cm2": 246.3}, "in_PBEsol": {"lattice_Å": {"a": 3.278, "c": 5.11}, "tensile_stress_GPa": {"a": 11.4, "c": 0.0}, "change_of_polarisation_as_the_wall_passes_by_Berry_phases_µC_per_cm2": 246.4}, "band_edges": {"about": "On the k-mesh, with the potentials lined up in the middles of the domains.", "r²SCAN+rVV10": {"gap_of_a_single_domain_eV": 1.976, "gap_of_the_cell_with_walls_eV": 1.949, "shifts_of_its_valence_and_conduction_edges_eV": [0.03, 0.01]}, "HSE06": {"gap_of_a_single_domain_eV": 2.799, "gap_of_the_cell_with_walls_eV": 2.775, "shifts_of_its_valence_and_conduction_edges_eV": [0.03, 0.01]}}, "structure_in_r²SCAN+rVV10": {"about": "The atoms within 5.5 Å of the plane where the domains were joined, in Å.", "cell": [[5.099, 0.0, 0.0], [0.0, 8.658, 0.0], [0.0, 3.094, 29.031]], "atoms": ["Ga -0.417 -0.001 -5.023", "N 2.725 -0.001 -5.024", "Ga 2.130 1.855 -4.672", "N 0.175 1.856 -4.668", "Ga -0.418 5.566 -3.956", "N 2.725 5.562 -3.955", "Ga 2.129 7.416 -3.602", "N 0.174 7.419 -3.595", "Ga -0.418 2.472 -2.877", "N 2.728 2.477 -2.886", "Ga 2.130 4.326 -2.522", "N 0.177 4.325 -2.528", "Ga -0.418 8.046 -1.803", "N 2.730 8.036 -1.814", "Ga 2.150 1.224 -1.488", "N 0.163 1.229 -1.475", "Ga -0.399 4.979 -0.762", "N 2.716 4.959 -0.758", "Ga 2.151 6.787 -0.408", "N 0.167 6.805 -0.398", "Ga 0.238 1.870 0.410", "N 2.222 1.852 0.400", "Ga 2.788 3.678 0.764", "N -0.327 3.698 0.760", "Ga 0.239 7.433 1.491", "N 2.225 7.428 1.477", "Ga 2.807 0.612 1.805", "N -0.341 0.621 1.817", "Ga 0.259 4.331 2.524", "N 2.211 4.332 2.529", "Ga 2.806 6.186 2.879", "N -0.339 6.181 2.888", "Ga 0.259 1.242 3.604", "N 2.214 1.238 3.598", "Ga 2.807 3.091 3.958", "N -0.336 3.095 3.957", "Ga 0.258 6.803 4.674", "N 2.214 6.802 4.670", "Ga 2.805 8.658 5.025", "N -0.336 8.658 5.027"]}, "run_times": ["r²SCAN+rVV10 relaxation of the unit cell in our DFT code, with starts or steps proposed by the learned potential PET-MAD, and its Berry phases, 2 runs (4 atoms): 25 to 32 s each on 8 vCPUs (AMD EPYC).", "r²SCAN+rVV10 relaxations and elastic bands of a clean wall in our DFT code, with starts or steps proposed by the learned potential PET-MAD (108 atoms): 2,699 s on 8 vCPUs (AMD EPYC).", "r²SCAN+rVV10 single points in our DFT code, with a search for lower electronic states (108 atoms): 171 s on 8 vCPUs (AMD EPYC).", "LDA relaxation of the unit cell in our DFT code, with starts or steps proposed by the learned potential PET-MAD, and its Berry phases, 2 runs (4 atoms): 28 to 38 s each on 8 vCPUs (AMD EPYC).", "LDA single points in our DFT code, with a search for lower electronic states (108 atoms): 111 s on 8 vCPUs (AMD EPYC).", "HSE06 relaxation of the unit cell in our DFT code, with starts or steps proposed by the learned potential PET-MAD, 2 runs (4 atoms): 28 to 29 s each on 8 vCPUs (AMD EPYC).", "HSE06 single points in our DFT code, with a search for lower electronic states (108 atoms): 74 s on one H200.", "r²SCAN relaxation of the unit cell in our DFT code, with starts or steps proposed by the learned potential PET-MAD, and its Berry phases, 2 runs (4 atoms): 25 to 29 s each on 8 vCPUs (AMD EPYC).", "r²SCAN relaxations and elastic bands of a clean wall in our DFT code, with starts or steps proposed by the learned potential PET-MAD (108 atoms): 1,951 s on 8 vCPUs (AMD EPYC).", "r²SCAN single points in our DFT code, with a search for lower electronic states (108 atoms): 160 s on 8 vCPUs (AMD EPYC).", "PBEsol relaxation of the unit cell in our DFT code, with starts or steps proposed by the learned potential PET-MAD, and its Berry phases, 2 runs (4 atoms): 22 to 34 s each on 8 vCPUs (AMD EPYC).", "PBEsol relaxations and elastic bands of a clean wall in our DFT code, with starts or steps proposed by the learned potential PET-MAD (108 atoms): 2,119 s on 8 vCPUs (AMD EPYC).", "PBEsol single points in our DFT code, with a search for lower electronic states (108 atoms): 124 s on 8 vCPUs (AMD EPYC)."]}